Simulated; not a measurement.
{"formula": "KBaMnO4", "space_group": "Pnma", "property": "phonon spectrum", "method": {"name": "harmonic phonons by finite displacements in r²SCAN+U", "program": "The DFT code for the forces and phonopy 4.13 for the interpolation, with our own scripts for the force constants and sums", "known_error": "In our tests of r²SCAN on magnetic insulators, mostly with a U, the highest optical frequency at Γ, without any longitudinal shift, was typically 1% from the measured one and at worst 35% (17 crystals), and the entropy, which lacks the spins' part, up to 22% too low (4)."}, "notes": ["The force constants are from frozen waves at 8 distinct wavevectors, on a superlattice that is at least 11 Å across.", "The LO–TO splitting is from Born charges and ε∞ found by perturbation theory with PBEsol+U, on the crystal as relaxed in PBEsol+U, with a U of 3.9 eV on Mn, so the longitudinal modes and the highest frequency are less sure than the rest.", "The optical frequencies at Γ are without the shift of the longitudinal modes.", "The sums over the modes are given whether or not the crystal survives to each temperature, and leave out anharmonicity, thermal expansion and the spins' part.", "An instability between the calculated wavevectors could be missed, as could a weak one to a uniform strain.", "The Debye temperature is that of a Debye spectrum with the same mean frequency, and can lie far from the usual one, which rests on the sound waves.", "The dispersion's lines are in the reciprocal axes of the conventional cell, and run from Γ up to the wave that doubles the primitive cell. A point with * is interpolated, which is least sure for the lowest branches, and can make a real mode imaginary. At ζ = 0 the longitudinal modes have their shift for that direction.", "Wavevectors q are in the reciprocal axes of the conventional cell.", "The remaining notes are on the crystal's structure and ground state.", "In our tests on oxides, the gap in r²SCAN with a U missed measured ones by 0.5 eV on average, and was about as often too wide as too narrow.", "r²SCAN+U can choose the wrong magnetic order, or give one to a crystal that really has none."], "caution": "The crystal's structure or ground state is in some doubt; see the notes after the results.", "values": {"has_imaginary_modes": false, "highest_frequency_cm-1": 871, "optical_frequencies_at_gamma_cm-1": [37, 53, 55, 57, 70, 73, 78, 79, 80, 81, 86, 94, 96, 102, 107, 107, 108, 108, 114, 115, 121, 121, 122, 130, 131, 131, 132, 135, 140, 147, 148, 150, 152, 155, 157, 158, 159, 159, 161, 165, 168, 170, 173, 179, 181, 298, 303, 310, 311, 315, 319, 320, 326, 326, 328, 336, 337, 339, 341, 342, 343, 351, 363, 366, 372, 761, 770, 776, 778, 779, 780, 781, 782, 791, 801, 809, 818, 826, 829, 837, 858], "highest_longitudinal_frequency_at_gamma_cm-1": 863, "frequencies_at_zone_boundary_cm-1": {"q = (0, 0, 1/2)": [23, 23, 40, 40, 58, 58, 71, 71, 80, 80, 81, 81, 91, 91, 92, 92, 95, 95, 104, 104, 108, 108, 118, 118, 124, 124, 128, 128, 136, 136, 142, 142, 143, 143, 152, 152, 153, 153, 162, 162, 165, 165, 166, 166, 170, 170, 205, 205, 301, 301, 314, 314, 316, 316, 322, 322, 327, 327, 338, 338, 342, 342, 348, 348, 349, 349, 375, 375, 765, 765, 779, 779, 782, 782, 786, 786, 804, 804, 819, 819, 831, 831, 861, 861], "q = (1/2, 0, 0)": [38, 38, 54, 54, 57, 57, 70, 70, 75, 75, 87, 87, 92, 92, 93, 93, 96, 96, 103, 103, 104, 104, 126, 126, 128, 128, 131, 131, 133, 133, 142, 142, 143, 143, 150, 150, 150, 150, 152, 152, 161, 161, 164, 164, 177, 177, 197, 197, 303, 303, 311, 311, 313, 313, 329, 329, 329, 329, 336, 336, 342, 342, 344, 344, 356, 356, 369, 369, 765, 765, 780, 780, 781, 781, 788, 788, 812, 812, 825, 825, 828, 828, 844, 844], "q = (0, 1/2, 1/2)": [48, 48, 54, 54, 62, 62, 81, 81, 87, 87, 88, 88, 89, 89, 95, 95, 104, 104, 112, 112, 113, 113, 117, 117, 125, 125, 130, 130, 133, 133, 141, 141, 148, 148, 152, 152, 161, 161, 164, 164, 167, 167, 175, 175, 181, 181, 183, 183, 303, 303, 305, 305, 315, 315, 316, 316, 327, 327, 333, 333, 343, 343, 358, 358, 358, 358, 368, 368, 762, 762, 769, 769, 783, 783, 794, 794, 809, 809, 821, 821, 821, 821, 870, 870], "q = (0, 1/2, 0)": [50, 50, 56, 56, 74, 74, 76, 76, 85, 85, 89, 89, 91, 91, 91, 91, 103, 103, 114, 114, 116, 116, 119, 119, 125, 125, 126, 126, 132, 132, 138, 138, 150, 150, 154, 154, 159, 159, 167, 167, 170, 170, 172, 172, 180, 180, 180, 180, 303, 303, 306, 306, 317, 317, 317, 317, 329, 329, 332, 332, 342, 342, 355, 355, 358, 358, 368, 368, 765, 765, 769, 769, 780, 780, 796, 796, 809, 809, 821, 821, 821, 821, 870, 870], "q = (1/2, 0, 1/2)": [52, 52, 52, 52, 58, 58, 64, 64, 68, 68, 89, 89, 92, 92, 97, 97, 105, 105, 107, 107, 111, 111, 123, 123, 126, 126, 129, 129, 130, 130, 140, 140, 141, 141, 148, 148, 150, 150, 151, 151, 164, 164, 171, 171, 180, 180, 185, 185, 305, 305, 309, 309, 315, 315, 326, 326, 329, 329, 338, 338, 342, 342, 343, 343, 359, 359, 366, 366, 769, 769, 780, 780, 781, 781, 783, 783, 815, 815, 823, 823, 831, 831, 842, 842], "q = (1/2, 1/2, 1/2)": [58, 58, 58, 58, 74, 74, 74, 74, 89, 89, 89, 89, 94, 94, 94, 94, 110, 110, 110, 110, 121, 121, 121, 121, 130, 130, 130, 130, 132, 132, 132, 132, 148, 148, 148, 148, 161, 161, 161, 161, 170, 170, 170, 170, 179, 179, 179, 179, 308, 308, 308, 308, 316, 316, 316, 316, 334, 334, 334, 334, 346, 346, 346, 346, 356, 356, 356, 356, 766, 766, 766, 766, 789, 789, 789, 789, 822, 822, 822, 822, 840, 840, 840, 840], "q = (1/2, 1/2, 0)": [59, 59, 59, 59, 76, 76, 76, 76, 89, 89, 89, 89, 96, 96, 96, 96, 112, 112, 112, 112, 122, 122, 122, 122, 124, 124, 124, 124, 133, 133, 133, 133, 152, 152, 152, 152, 159, 159, 159, 159, 168, 168, 168, 168, 180, 180, 180, 180, 309, 309, 309, 309, 319, 319, 319, 319, 332, 332, 332, 332, 342, 342, 342, 342, 358, 358, 358, 358, 766, 766, 766, 766, 791, 791, 791, 791, 822, 822, 822, 822, 839, 839, 839, 839]}, "dispersion_cm-1": {"(ζ, 0, 0)": {"ζ = 0": [0, 0, 0, 37, 53, 55, 57, 70, 73, 78, 79, 80, 81, 87, 94, 96, 102, 107, 107, 108, 109, 114, 115, 121, 121, 122, 130, 131, 131, 132, 135, 140, 147, 148, 152, 155, 157, 158, 159, 159, 161, 165, 168, 169, 172, 173, 179, 214, 298, 303, 310, 311, 316, 319, 320, 326, 326, 328, 337, 339, 340, 341, 342, 343, 363, 366, 372, 373, 761, 770, 778, 779, 780, 781, 783, 791, 801, 809, 817, 826, 829, 834, 837, 860], "ζ = 1/4*": [26, 28, 36, 48, 54, 61, 62, 70, 74, 74, 77, 84, 86, 89, 93, 94, 100, 103, 104, 107, 107, 117, 121, 125, 126, 128, 129, 130, 130, 133, 134, 141, 144, 146, 148, 150, 154, 155, 155, 158, 161, 163, 167, 169, 173, 177, 186, 209, 299, 304, 309, 312, 316, 316, 321, 328, 329, 330, 333, 339, 341, 342, 343, 346, 360, 361, 369, 372, 762, 768, 779, 780, 780, 781, 782, 791, 806, 814, 816, 826, 828, 833, 838, 854], "ζ = 1/2": [38, 38, 54, 54, 57, 57, 70, 70, 75, 75, 87, 87, 92, 92, 93, 93, 96, 96, 103, 103, 104, 104, 126, 126, 128, 128, 131, 131, 133, 133, 142, 142, 143, 143, 150, 150, 150, 150, 152, 152, 161, 161, 164, 164, 177, 177, 197, 197, 303, 303, 311, 311, 313, 313, 329, 329, 329, 329, 336, 336, 342, 342, 344, 344, 356, 356, 369, 369, 765, 765, 780, 780, 781, 781, 788, 788, 812, 812, 825, 825, 828, 828, 844, 844]}, "(0, ζ, 0)": {"ζ = 0": [0, 0, 0, 37, 53, 55, 57, 73, 78, 79, 80, 81, 86, 88, 94, 96, 102, 107, 107, 109, 110, 114, 115, 121, 121, 122, 131, 131, 132, 135, 140, 140, 147, 148, 150, 155, 157, 158, 159, 159, 161, 165, 168, 169, 173, 179, 181, 207, 298, 304, 310, 311, 315, 319, 320, 326, 326, 335, 337, 337, 339, 341, 342, 343, 351, 363, 366, 372, 761, 770, 776, 778, 780, 781, 783, 791, 801, 809, 818, 826, 829, 837, 858, 863], "ζ = 1/4*": [27, 36, 47, 58, 61, 66, 67, 78, 78, 79, 84, 89, 91, 92, 97, 100, 100, 105, 107, 107, 111, 114, 117, 122, 124, 127, 127, 129, 132, 141, 142, 143, 148, 149, 150, 153, 154, 155, 158, 164, 164, 166, 170, 173, 173, 175, 178, 199, 303, 303, 308, 311, 314, 318, 319, 320, 326, 333, 335, 336, 340, 343, 344, 352, 353, 362, 367, 370, 761, 769, 772, 773, 779, 787, 787, 794, 805, 807, 818, 824, 826, 828, 863, 868], "ζ = 1/2": [50, 50, 56, 56, 74, 74, 76, 76, 85, 85, 89, 89, 91, 91, 91, 91, 103, 103, 114, 114, 116, 116, 119, 119, 125, 125, 126, 126, 132, 132, 138, 138, 150, 150, 154, 154, 159, 159, 167, 167, 170, 170, 172, 172, 180, 180, 180, 180, 303, 303, 306, 306, 317, 317, 317, 317, 329, 329, 332, 332, 342, 342, 355, 355, 358, 358, 368, 368, 765, 765, 769, 769, 780, 780, 796, 796, 809, 809, 821, 821, 821, 821, 870, 870]}, "(0, 0, ζ)": {"ζ = 0": [0, 0, 0, 37, 53, 55, 57, 70, 76, 78, 79, 80, 81, 86, 94, 96, 102, 107, 108, 108, 109, 114, 115, 121, 121, 122, 130, 131, 131, 135, 140, 141, 147, 150, 152, 153, 157, 158, 159, 159, 161, 165, 166, 168, 173, 179, 181, 216, 298, 303, 310, 311, 315, 320, 321, 326, 326, 328, 335, 339, 341, 342, 342, 343, 351, 363, 372, 373, 761, 776, 778, 779, 780, 781, 783, 791, 794, 809, 818, 819, 829, 837, 857, 858], "ζ = 1/4*": [13, 22, 32, 36, 53, 57, 57, 75, 76, 78, 78, 85, 85, 87, 93, 95, 98, 102, 107, 107, 108, 115, 116, 116, 119, 125, 129, 129, 133, 135, 140, 141, 145, 147, 151, 153, 155, 157, 160, 161, 162, 163, 167, 168, 172, 174, 191, 213, 299, 303, 312, 312, 315, 319, 321, 324, 326, 328, 338, 339, 340, 342, 343, 345, 350, 358, 373, 375, 762, 771, 779, 780, 781, 782, 782, 789, 798, 808, 818, 819, 829, 834, 858, 860], "ζ = 1/2": [23, 23, 40, 40, 58, 58, 71, 71, 80, 80, 81, 81, 91, 91, 92, 92, 95, 95, 104, 104, 108, 108, 118, 118, 124, 124, 128, 128, 136, 136, 142, 142, 143, 143, 152, 152, 153, 153, 162, 162, 165, 165, 166, 166, 170, 170, 205, 205, 301, 301, 314, 314, 316, 316, 322, 322, 327, 327, 338, 338, 342, 342, 348, 348, 349, 349, 375, 375, 765, 765, 779, 779, 782, 782, 786, 786, 804, 804, 819, 819, 831, 831, 861, 861]}}, "density_of_states": {"bin_width_cm-1": 50, "percent_of_modes": [2, 17, 22, 16, 0, 0, 18, 6, 0, 0, 0, 0, 0, 0, 0, 10, 8, 2]}, "mean_frequency_cm-1": 301, "mean_frequency_by_element_cm-1": {"K": 114, "Ba": 101, "Mn": 366, "O": 381}, "debye_temperature_of_the_mean_frequency_K": 577, "widest_gap_cm-1": 386, "branch_groups": [{"branches": 48, "range_cm-1": [0, 216], "kinetic_energy_percent": {"O": 38, "Ba": 25, "K": 25, "Mn": 12}}, {"branches": 20, "range_cm-1": [298, 375], "kinetic_energy_percent": {"O": 84, "Mn": 15}}, {"branches": 16, "range_cm-1": [761, 871], "kinetic_energy_percent": {"O": 79, "Mn": 21}}], "zero_point_energy_meV_per_atom": 55.9, "vibrational_free_energy_meV_per_atom": {"50 K": 55, "100 K": 52, "200 K": 37, "298 K": 12, "600 K": -100, "1000 K": -305}, "vibrational_entropy_J_per_K_mol_atoms": {"50 K": 3.2, "100 K": 9.5, "200 K": 19.9, "298 K": 27.5, "600 K": 42.8, "1000 K": 55.0}, "isochoric_heat_capacity_J_per_K_mol_atoms": {"50 K": 6.2, "100 K": 12.2, "200 K": 17.6, "298 K": 20.2, "600 K": 23.3, "1000 K": 24.3}, "isochoric_specific_heat_at_298_K_J_per_g_K": 0.478, "mean_on_site_force_constant_N_per_m": {"K": 33, "Ba": 102, "Mn": 690, "O": 205}, "rms_displacement_along_one_axis_at_298_K_Å": {"K": 0.14, "Ba": 0.1, "Mn": 0.087, "O": 0.133}, "rms_displacement_along_one_axis_at_0_K_Å": {"K": 0.064, "Ba": 0.039, "Mn": 0.041, "O": 0.07}, "rms_displacement_by_axis_at_298_K_Å": {"K": {"a": 0.138, "b": 0.132, "c": 0.149}, "Ba": {"a": 0.087, "b": 0.118, "c": 0.093}, "Mn": {"a": 0.089, "b": 0.088, "c": 0.085}, "O": {"a": 0.124, "b": 0.142, "c": 0.131}}}, "structure": {"cell": {"a": 7.779, "b": 5.802, "c": 10.285}, "sites": [["K", "4c", 0.1584, 0.25, 0.0807], ["Ba", "4c", 0.4906, 0.25, 0.8072], ["Mn", "4c", 0.2327, 0.25, 0.4184], ["O", "4c", 0.0156, 0.25, 0.4189], ["O", "4c", 0.3047, 0.25, 0.5743], ["O", "8d", 0.197, 0.51, 0.8428]], "relaxed_in": "r²SCAN+U (U = 1.7 eV on Mn)", "starting_structure": "a calculated one from the Materials Project"}, "ground_state": {"method": "r²SCAN+U", "program": "dft", "energy_above_hull_meV_per_atom": 0, "magnetic_order": "ferromagnetic", "kind_of_order_is_decided_in_this_method": false}, "notes_on_the_results": {"notes": ["The zone's boundary is listed only where a wave doubles the cell. The softest mode there has 40% of its kinetic energy on Ba, 32% on O, 17% on Mn and 11% on K, and moves the atoms mostly along b. O moves furthest.", "The forces are those of its calculated ferromagnetic order at 0 K.", "The remaining notes are on the crystal's structure and ground state.", "The magnetic order is undecided, since the lowest states are too close to rank with confidence.", "The gap depends on the order: in r²SCAN+U and on the same k-points, another state, with opposed spins and no net moment, has a gap that is 0.11 eV wider."]}, "run_times": {"this_property": ["r²SCAN+U single point, 110 runs (spin-polarised): from 30 s (28 atoms, 64 k-points) to 2.1 min (56 atoms, 32 k-points) on 16 vCPUs (AMD EPYC), summing to 2.6 h.", "PBEsol+U single point, 2 runs (28 atoms, 24 k-points, spin-polarised): 28 to 31 s each on 4 vCPUs (AMD EPYC).", "PBEsol+U single point (28 atoms, 90 k-points, spin-polarised): 18 s on 16 vCPUs (AMD EPYC).", "PBEsol+U search for the lowest filling of the orbitals (28 atoms, 8 k-points, spin-polarised, light settings): 81 s on 4 vCPUs (AMD EPYC).", "PBEsol+U relaxation (28 atoms, 24 k-points, spin-polarised, 6 steps): 19 s on 16 vCPUs (AMD EPYC).", "PBEsol+U single point with band energies, 3 runs (28 atoms, 90 k-points, spin-polarised): from 17 s (bands at 7 k-points) to 39 s (bands at 58 k-points) on 16 vCPUs (AMD EPYC), summing to 81 s.", "PBEsol+U DFPT permittivity and Born charges with their ground state (28 atoms, 36 k-points, further k-points of its own for the field's response, spin-polarised): 57 s on 16 vCPUs (AMD EPYC).", "phonopy, phonon spectrum and thermal properties from given force constants (28 atoms): 5 s on 4 vCPUs (AMD EPYC).", "phonopy, phonon density of states from given force constants (28 atoms): 2 s on 4 vCPUs (AMD EPYC).", "phonopy, phonon dispersion from given force constants (28 atoms): 2 s on 4 vCPUs (AMD EPYC).", "Together these used 43 vCPU-hours."]}}